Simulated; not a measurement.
{"formula": "Cu2Ti3O8", "space_group": "C2/m", "property": "dielectric response", "method": {"name": "r²SCAN finite displacements for the vibrations and the Born charges, by forces and Berry phases, and HSE06 perturbation theory for the electronic permittivity, at 0 K, in its magnetic order", "program": "dft", "known_error": "In our tests of this method on magnetic insulators in which HSE06 gave a value, most of them with a U, the electronic permittivity was typically 5% from the measured one (12 crystals, whose mean errors reached 10%), and the static one typically 7% (15, many measured at room temperature, whose mean errors reached 21%)."}, "notes": ["Perturbation theory here doesn't take r²SCAN with spin, so the electronic permittivity is HSE06's, on the same structure.", "The indices and the reflectance, at normal incidence, hold well below the gap and above the vibrations, and the polarisability is by Clausius and Mossotti's relation. A single permittivity is a mean over directions, and the single index and the reflectance follow from the mean electronic permittivity. The principal indices are listed lowest first, and the birefringence is their spread.", "Tensors have x along a and y in the plane of a and b, and a Born tensor is that of the atom at its site's listed position, with a row for each direction of the field. An element's sites are numbered in the structure's order.", "The listed frequencies are harmonic, at Γ and transverse, with each degenerate set given once. Stability away from Γ wasn't calculated.", "The remaining notes are on the crystal's structure and ground state.", "r²SCAN can choose the wrong magnetic order, or give one to a crystal that really has none."], "caution": "Some of these results are doubtful; see the notes after them.", "structure": {"cell": {"a": 9.652, "b": 5.802, "c": 5.111, "beta": 99.85}, "sites": [["Cu", "4i", 0.2796, 0, 0.9474], ["Ti", "2a", 0, 0, 0], ["Ti", "4h", 0, 0.263, 0.5], ["O", "4i", 0.099, 0, 0.3549], ["O", "4i", 0.3956, 0, 0.62], ["O", "8j", 0.1223, 0.2313, 0.8633]], "relaxed_in": "r²SCAN", "starting_structure": "a calculated one from the Open Quantum Materials Database"}, "values": {"static_permittivity": 38.5, "electronic_permittivity": 5.06, "ionic_permittivity": 33.4, "refractive_index": 2.25, "principal_refractive_indices": [2.109, 2.25, 2.383], "birefringence": 0.274, "reflectance_below_the_gap": 0.148, "electronic_polarisability_Å3_per_formula_unit": 19.4, "static_permittivity_tensor": [[20.1, 0, -12.3], [0, 46.2, 0], [-12.3, 0, 49.2]], "electronic_permittivity_tensor": [[4.45, 0, 0.02], [0, 5.68, 0], [0.02, 0, 5.06]], "born_charges_e": [{"site": "Cu", "mean": 2.19, "tensor": [[2.24, 0, 0.19], [0, 2.65, 0], [0.31, 0, 1.69]]}, {"site": "Ti1", "mean": 5.58, "tensor": [[5.53, 0, -2.46], [0, 4.76, 0], [-0.44, 0, 6.46]]}, {"site": "Ti2", "mean": 5.35, "tensor": [[3.06, 0, 1.06], [0, 7.09, 0], [-0.26, 0, 5.89]]}, {"site": "O1", "mean": -2.93, "tensor": [[-1.63, 0, 0.29], [0, -3.32, 0], [0.35, 0, -3.84]]}, {"site": "O2", "mean": -2.49, "tensor": [[-1.86, 0, 0.49], [0, -3.87, 0], [0.76, 0, -1.73]]}, {"site": "O3", "mean": -2.46, "tensor": [[-2.29, -0.52, -0.4], [-0.64, -2.46, 0.5], [-0.47, 0.28, -2.62]]}], "infrared_active_frequencies_cm-1": [92, 156, 157, 226, 247, 254, 274, 334, 349, 366, 388, 409, 457, 481, 510, 594, 640, 656], "permittivity_that_each_adds": [7.98, 1.52, 0.71, 5.87, 1.05, 6.95, 5.22, 0.72, 0.3, 0.18, 1.34, 0.36, 0.32, 0.45, 0.06, 0.17, 0.19, 0.05], "other_optical_frequencies_cm-1": [82, 141, 186, 193, 232, 248, 297, 392, 399, 434, 441, 456, 493, 555, 561, 606, 665, 700], "highest_polar_longitudinal_frequency_cm-1": 766}, "ground_state": {"method": "r²SCAN", "program": "dft", "energy_above_hull_meV_per_atom": 92, "magnetic_order": "antiferromagnetic"}, "notes_on_the_results": {"notes": ["Of the 33.4 that the ions add to the mean permittivity, 7.98 comes from the vibration at 92 cm⁻¹ (kinetic energy 73% Ti, 14% O and 14% Cu), 6.95 from that at 254 cm⁻¹ (70% O and 24% Ti) and 5.87 from that at 226 cm⁻¹ (45% Ti, 38% O and 16% Cu). The polar vibrations' mean frequency, weighted by what each adds and taken over inverse squares, is 156 cm⁻¹.", "The lowest optical vibration's kinetic energy is 92% Ti, and the highest one's 91% O.", "Where the gap without exact exchange is narrow or closed, as it is here, HSE06's electronic permittivity can be far off.", "The structure's symmetry forbids piezoelectricity.", "For comparison, the crystal was relaxed again and calculated wholly in PBEsol, with a U of 7 eV on Cu. Its volume there is 0.2% smaller. Its gap on the k-mesh is then 1.71 eV. That gives a mean electronic permittivity of 6.56 and a static one of 41.6, with the lowest vibration at 77 cm⁻¹. That relaxation, and any run in PBEsol with phonons or Berry phases, count in this record's times, but not in its values.", "The remaining notes are on the crystal's structure and ground state.", "Without a U, the gap in r²SCAN of a compound with moments on an open d shell can be several times too narrow."]}, "run_times": {"this_property": ["r²SCAN finite-difference Γ-point phonons with their ground state (13 atoms, 180 k-points, spin-polarised): 7.1 min on 16 vCPUs (AMD EPYC).", "r²SCAN single point with Berry-phase polarisation, 24 runs (13 atoms, 392 k-points, spin-polarised): 24 to 52 s each on 16 vCPUs (AMD EPYC), summing to 14 min.", "HSE06 single point (13 atoms, 64 k-points, spin-polarised): 49 s on 16 vCPUs (AMD EPYC).", "HSE06 DFPT permittivity and Born charges with their ground state (13 atoms, 64 k-points, further k-points of its own for the field's response, spin-polarised): 3.6 min on 32 vCPUs (AMD EPYC).", "PBEsol+U single point, 4 runs (13 atoms, spin-polarised): from 12 s (48 k-points, light settings) to 19 s (64 k-points) on 4 vCPUs (AMD EPYC), summing to 60 s.", "PBEsol+U single point (13 atoms, 288 k-points, spin-polarised): 18 s on 16 vCPUs (AMD EPYC).", "PBEsol+U search for the lowest filling of the orbitals, 2 runs (13 atoms, 3×3×3 k-mesh, spin-polarised, light settings): 10 to 26 s each on 4 vCPUs (AMD EPYC).", "PBEsol+U relaxation (13 atoms, 64 k-points, spin-polarised, 7 steps): 12 s on 16 vCPUs (AMD EPYC).", "PBEsol+U single point with band energies, 3 runs (13 atoms, 288 k-points, spin-polarised): from 19 s (bands at 67 k-points) to 22 s (bands at 146 k-points) on 16 vCPUs (AMD EPYC), summing to 62 s.", "PBEsol+U DFPT Γ-point phonons, permittivity and Born charges with their ground state (13 atoms, 120 k-points, further k-points of its own for the field's response, spin-polarised): 84 s on 16 vCPUs (AMD EPYC).", "Together these used 8.8 vCPU-hours."]}}